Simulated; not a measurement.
{"formula": "C3H5N3O5Sr", "space_group": "Ima2", "property": "refractive index and optical absorption", "method": {"name": "r²SCAN+rVV10 by independent particles, moved to HSE06's gap, without excitons, local fields, phonons or spin–orbit coupling", "program": "dft", "known_error": "In our tests on 54 crystals with direct gaps over 1.2 eV, it missed the refractive index measured below the gap by 3% on average, while Abbe numbers were about a quarter too high, and absorption near the edge was often only half the measured."}, "notes": ["Local fields, which are strong in a molecule or a molecular ion, would lower the index most along its bonds, and can halve the birefringence, though they hardly changed a carbonate's.", "Coordinates of k are in the reciprocal axes of the conventional cell.", "The remaining notes are on the crystal's structure and ground state.", "The gap in r²SCAN+rVV10 is typically 20 to 30% too narrow, by our tests."], "structure": {"cell": {"a": 14.45, "b": 6.94, "c": 6.115}, "sites": [["Sr", "4a", 0, 0, -0.0001], ["C", "4b", 0.25, 0.0311, 0.1386], ["C", "8c", 0.1669, 0.1828, 0.6345], ["O", "4b", 0.25, 0.6505, 0.6593], ["O", "8c", 0.0746, 0.6942, 0.8454], ["O", "8c", 0.0924, 0.0891, 0.6404], ["N", "4b", 0.25, 0.0852, 0.6352], ["N", "8c", 0.1673, 0.1251, 0.1301], ["H", "4b", 0.25, 0.5617, 0.1407], ["H", "8c", 0.0794, 0.5934, 0.9587], ["H", "8c", 0.137, 0.6981, 0.7811]], "relaxed_in": "r²SCAN+rVV10", "starting_structure": "a calculated one from the Open Quantum Materials Database"}, "values": {"refractive_index_at_long_wavelengths": 1.73, "electronic_permittivity": 2.99, "refractive_index_at_589_nm": 1.76, "refractive_index_at_589_nm_by_polarisation": {"along a": 1.82, "along b": 1.87, "along c": 1.56}, "birefringence_at_long_wavelengths": 0.291, "birefringence_at_589_nm": 0.315, "abbe_number": 41, "onset_of_direct_absorption_at_1_per_μm_eV": 5.98, "onset_above_band_gap_eV": 0.0, "onset_of_direct_absorption_at_10_per_μm_eV": 6.01, "direct_absorption_at_589_nm_per_μm": 0, "efficiency_of_an_ideal_solar_cell_0.5_μm_thick_by_direct_absorption_percent": 0.0}, "ground_state": {"method": "r²SCAN+rVV10", "program": "dft", "energy_above_hull_meV_per_atom": 31, "magnetic_order": "none"}, "notes_on_the_results": {"notes": ["Every transition is moved up by 1.02 eV, which makes the least direct gap 5.98 eV, as in HSE06. That is also its band gap.", "The transition across r²SCAN+rVV10's least direct gap, at the zone-boundary point k = (1, 0, 0), is weak: its Kane energy 2|p|²/m is 0.82 eV, as a mean over polarisations (2.5 along a, 0.00 along b and 0.00 along c). The first transition at that point whose mean Kane energy is 1 eV or more lies 0.33 eV higher. But absorption is strong just above that gap, so the transition across the least direct gap doesn't describe the edge.", "Some polarisation reaches 1 per μm at 5.98 eV, and at 6.12 eV all of them do, a spread of 0.14 eV. By axis, it is first reached at 5.98 eV along a, 6.04 eV along b and 6.12 eV along c.", "Up to 13 eV, the mean ε₂, smoothed by 0.1 eV, has peaks of 5.9 at 6.6 eV and 3.2 at 7.5 eV.", "The onsets share the error of HSE06's gap. In our tests on crystals other than halides to which it gave 4 to 6 eV, HSE06 missed 14 measured band gaps by 0.4 eV on average, nearly always too narrow, and 28 edges of absorption by as much, either way."]}, "run_times": {"this_property": ["HSE06 single point with band energies (34 atoms, 16 k-points, bands at 3 k-points): 22 s on 16 vCPUs (Intel Xeon).", "r²SCAN+rVV10 single point with independent-particle optics (34 atoms, 48 k-points, 160 bands, k·p interpolation between the k-points): 2.5 min on 4 vCPUs (Intel Xeon).", "r²SCAN+rVV10 single point with independent-particle optics (34 atoms, 48 k-points, 1 k-point for the optics, 64 empty bands): 1.9 min on 4 vCPUs (Intel Xeon).", "Together these used 23 vCPU-minutes."]}}